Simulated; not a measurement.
{"film": "amorphous In–Ga–Zn oxide (In:Ga:Zn = 1:2:1)", "defect": "one added H", "method": "Plane-wave PAW DFT in VASP 6.6.1, with the potentials In_d, Ga_d_GW, Zn, O and H, at 450 eV, in a periodic amorphous cell of about 72 metal atoms, made self-consistent at the one k-point (¼, ¼, ¼). Each run begins with a rough one in PBEsol, which in a charged cell gives a BRMIX warning, as it starts from neutral atoms. Every run is a single point at a structure that r²SCAN relaxed in our DFT code, in a cell that a learned potential had quenched. A defect's structure is a minimum from a search about one site. It needn't be the lowest there, nor its charge the stable one. The cell has one defect for about 100 O, and a uniform background cancels any charge. Its O are matched to the perfect film's by the least movement, which also names any vacant site, and a distance from the defect is from the nearest of that site and its H. r²SCAN and LAK are meta-GGAs, and HSE06 is a screened hybrid. A shift is a core electron's binding energy, as XPS sees it, less its element's mean in the perfect cell. An initial-state shift has no hole, and is that of the depth of r²SCAN's 1s level, for the metals too. A shift with the hole comes from the cost in total energy of taking an electron from one atom's O 1s, In 3d, Ga 2p or Zn 2p shell and out of the cell, while the valence electrons relax, without spin, and the atoms and the other core electrons are held. That cost less the 1s level's depth is set against its mean over eight O, or two atoms of that metal, drawn at random from the perfect cell, and the difference is added to the initial-state shift. A defect's cell is aligned with the perfect one on the levels of the half of the atoms that lie furthest from the defect. The atoms described are any hydroxyl's O, the nearest metal to any H on metal and, where electrons are trapped, the nearby metal or pair of metals whose spheres gain most s electrons in r²SCAN. Beside an H, those must also match the metals that hold the electrons in our DFT code. If that leaves no O or no metal, the most changed one is added, which is that within 4 Å whose 1s level the defect moves most, up or down. In, Ga and Zn count as bonded to O within 2.65, 2.35 and 2.5 Å, and to H within 2.45, 2.2 and 2.25, and H to O within 1.3.", "film's_making": "The film is modelled by 8 cubic, periodic and stoichiometric cells of 171 atoms, with no surface and no hydrogen of their own. A learned potential cooled each from a melt, at 10 K/ps from 1,900 to 700 K, at no pressure. r²SCAN relaxed the cells to zero pressure, though a cube keeps a shear stress of about 1 GPa, and aged them: it put a vacancy (neutral, and +2) or a proton at each O, or a hydride beside each metal atom, relaxed, undid that and relaxed again, and kept any form that was over 0.04 eV lower with no O–O or metal–metal bond. A wider search can still find lower ones. A sputtered or ALD film isn't made so, and its structure may differ.", "known_errors": "An initial-state shift can have the wrong sign beside a defect: in our first 450 or so defects, r²SCAN's hole added 0.4 to 1.0 eV at a hydroxyl, and took 0.3 to 1.0 eV from a metal with trapped electrons, 0.2 ± 0.1 from a hydride's metal and 0.1 ± 0.2 from an O beside a vacancy. Beside a charged defect that was alone, with no free carriers, the shifts would be roughly 0.2 eV higher for each positive charge and lower for each negative one, which can be 100% of them, and that isn't added. The few drawn atoms leave the zero of the shifts with a hole unsure by about 0.04 eV, or 8% of a shift of 0.5 eV. In five defects' cells, a cutoff of 600 eV or four k-points moved r²SCAN's shifts by at most 0.01 eV, or 2% of their mean size. Between gases, such shifts were within about 5% of those of PySCF with all electrons, though each metal had only two or three gases. No larger cell was tried, and no second code has repeated a film.", "lab_check": "Against hydroxyls' measured O 1s shifts in eight crystalline hydroxides and oxyhydroxides, r²SCAN's were 14% (0.16 eV) off on average, mostly too small, which passes our bar of 25%. LAK's and HSE06's were 12% off. In amorphous InGaZnO₄, ZnGa₂O₄ and ZnAl₂O₄, seven separations of O 1s from a metal's line, less the same in that metal's own oxide, were 92% (0.23 eV) off in r²SCAN, which misses that bar, though the sources themselves scatter by 0.1 to 0.3 eV. The shifts of metal–metal bonds in GaSe and InSe had the right sign and were 33% too small, but are too few for a test. No shift at a vacancy or a hydride was checked.", "series": "XPS shifts: added H atoms in amorphous In–Ga–Zn oxide (In:Ga:Zn = 1:2:1)", "cell": {"name": "cell 8, site 122", "atoms_with_no_defect": "In18 Ga36 Zn18 O99", "side_Å": 12.93, "film's_density_g/cm³": 5.66}, "charge": "−1", "hydrogen_is": "a hydroxyl", "atoms_within_4_Å_of_the_defect_or_described_below,_by_their_numbers_in_this_cell,_xyz_in_Å": "H 171: 0.00 0.00 0.00; O 122: 0.30 -0.15 -0.92; O 156: 0.03 0.77 1.98; O 150: -2.23 0.45 0.48; Ga 29: 1.59 1.19 -1.28; Ga 34: -0.62 -1.83 -1.45; O 111: -1.22 -2.43 0.41; O 95: 1.53 2.29 0.22; In 16: -1.31 2.26 1.09; Ga 26: 1.72 1.42 1.86; Ga 32: -2.43 -1.25 1.15; O 151: -2.44 -1.28 -1.68; O 106: 0.75 -3.02 -1.06; In 12: -3.00 0.75 -1.38; O 161: -1.81 2.32 -2.25; O 118: 1.20 2.33 -2.64; O 116: 3.35 0.54 1.56; Zn 58: -0.89 0.79 3.67; O 159: 3.42 0.96 -1.52; O 102: -0.78 -2.05 -3.34", "about_this_form": ["In r²SCAN this form's highest filled level lies over the conduction edge or within 0.3 eV of it, so in a larger cell the band may take its electrons.", "Its H is bonded as at charge +1, and metals nearby trap the two further electrons. Except in Ga-rich films with no In, such forms nearly always lie over their site's form at +1 in HSE06, even with the Fermi level at the conduction edge.", "The film doesn't go back once this defect is undone, so its changes include a lasting rearrangement."], "atoms": [{"line": "O 1s of atom 122", "is": "a hydroxyl's O", "neighbours_(and_how_many_O_each_metal_has)": "Ga at 1.89 Å (4 O), Ga at 1.99 Å (5 O); H at 0.980 Å", "from_the_defect_Å": 0.98, "in_the_perfect_film": "Ga at 1.83 Å (5 O), Ga at 1.89 Å (5 O), In at 2.24 Å (6 O)", "moved_from_there_Å": 0.27, "initial-state_shift_in_r²SCAN_eV": 1.32, "of_which_the_change_from_the_perfect_film_eV": 1.39, "shift_with_the_hole_eV": {"r²SCAN": 2.12, "LAK": 2.26, "HSE06": 2.15}}, {"line": "In 3d of atom 16", "is": "a metal with a share of the trapped electrons", "neighbours": "O at 2.13, 2.19 and 2.25 Å; nearest metal Ga at 2.88 Å", "from_the_defect_Å": 2.83, "in_the_perfect_film": "O at 2.09, 2.10, 2.14, 2.17, 2.24 and 2.52 Å; nearest metal Ga at 2.91 Å", "moved_from_there_Å": 1.28, "s_electrons_gained_in_r²SCAN": 0.29, "initial-state_shift_in_r²SCAN_eV": -0.12, "of_which_the_change_from_the_perfect_film_eV": -0.14, "shift_with_the_hole_eV": {"r²SCAN": -0.9, "LAK": -0.91, "HSE06": -1.02}}], "other_atoms_within_4_Å": {"columns": "the atom (and its neighbours), its distance from the defect in Å, its initial-state shift in r²SCAN, and the change in that from the perfect film, in eV", "rows": ["O 156 (InGaZn) 2.12 -0.31 0.21", "O 150 (In2Ga) 2.33 -0.43 -0.20", "Ga 29 (4 O, was 5 O) 2.36 0.32 0.37", "Ga 34 (5 O) 2.41 0.19 0.26", "O 111 (Ga3) 2.76 0.09 0.14", "O 95 (Ga2Zn, was InGa2Zn) 2.76 0.16 0.02", "Ga 26 (4 O) 2.90 -0.12 0.11", "Ga 32 (4 O) 2.96 0.21 -0.01", "O 151 (InGa2Zn) 3.22 -0.29 -0.02", "O 106 (Ga3) 3.28 -0.14 -0.10", "In 12 (5 O) 3.38 -0.16 0.04", "O 161 (InGa2, was In2Ga2) 3.71 0.34 -0.33", "O 118 (Ga2Zn) 3.72 -0.11 0.23", "O 116 (Ga2Zn) 3.73 0.38 0.05", "Zn 58 (4 O) 3.86 -0.23 0.22", "O 159 (Ga2Zn) 3.86 0.32 0.24", "O 102 (InGa2) 3.99 -0.23 0.07"]}, "initial-state_shifts_in_r²SCAN_of_the_cell's_98_O_other_than_a_hydroxyl's": {"mean_change_from_the_perfect_film_of_the_11_within_4_Å_eV": 0.03, "greatest_eV": {"here": 0.83, "at_the_same_sites_in_the_perfect_film": 0.93}, "number_over_+0.8_eV": {"here": 2, "at_the_same_sites_in_the_perfect_film": 1}}, "rough_addition_to_the_shifts_beside_the_defect_if_it_were_alone,_with_no_background_or_free_carriers,_as_a_point_charge_in_the_film's_calculated_static_permittivity_eV": -0.21, "mean_seconds_for_one_hole_on_16_vCPUs,_with_the_last_two_starting_from_r²SCAN's_orbitals": {"the start in PBEsol": 324, "r²SCAN": 544, "LAK": 606, "HSE06": 3342}, "run_times": ["r²SCAN ground state, with core levels and field gradients, in VASP, 2 runs (171 to 172 atoms): 720 to 730 s each on 16 vCPUs (AMD EPYC, Intel Xeon).", "single points with a core hole in r²SCAN, then LAK, then HSE06, in VASP, 2 runs (172 atoms): 4,581 to 5,054 s each on 16 vCPUs (AMD EPYC).", "LAK ground state, with core levels and field gradients, in VASP (172 atoms): 1,061 s on 16 vCPUs (AMD EPYC).", "HSE06 ground state, with core levels and field gradients, in VASP (172 atoms): 3,052 s on 16 vCPUs (Intel Xeon)."]}